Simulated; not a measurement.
{"material": "amorphous SiO₂/largely crystalline HfO₂ with an oxide layer of 75% Zr and 25% Pb", "family": "dipole layers between amorphous silica and largely crystalline hafnia", "design": {"dopant": "Zr", "codopant": "Pb", "share": 25}, "added_cations_1e14_per_cm2": {"Pb": 1.81, "Zr": 5.44}, "method": "Learned potentials made this structure. NEP89 quenched the two films, and PET-MAD relaxed them, and then, with every mass set to 25 u, melted the middle of the stack at 5000 K, held it at 3200 K for 4.5 ps, cooled it to 1400 K in 9 ps and then to 100 K, and relaxed it. r²SCAN at 500 eV (PAW, Γ point, dipole correction) then relaxed it for up to 12 steps, towards 0.12 eV/Å. Atoms tagged 0 stayed where the potentials put them, and those tagged 2 moved as one body. The undoped stacks' and crystalline oxides' values were calculated beforehand in the DFT code, with the same PAW files. A threshold shift is the vacuum step of a blank, which is the same stack with a layer of HfO₂, less this stack's.", "check_against_measurements": "This method missed its check: for six elements, differences between mean shifts were 0.32 V off, where 0.25 was allowed and predicting no change gives 0.44. That supports a large change's direction, and not its size. The other quantities are unchecked. No measured shift was compared for Pb. No measured shift was compared for Zr.", "limits": "There is no silicon channel, gate metal or fixed charge, and the layer was put at the interface by hand. The potentials have no explicit long-range electrostatics. PET-MAD's energies favour large dipoles more than r²SCAN's do, so it probably exaggerates differences between layers. The slab's free faces can set its gap. The melt's height is fixed by an assumed volume for each oxide, which the added thickness mostly repeats.", "note": "This is one small glass. Its step scatters from glass to glass by 0.6 to 1.2 V, depending on the layer, so only the mean of many is a prediction. A state's shares are as the DFT code divides it among the atoms, and another division would give other shares.", "zero_of_the_shifts": "The blank only adds HfO₂ to HfO₂, which should shift nothing, yet its vacuum step lies 0.26 ± 0.05 V from that of the stack with no layer, for an unknown cause. So the zero of these shifts is unsure by about that much, and those from the blank were mostly more negative than the measured ones. This layer's mean shift is negative from the blank and positive from the stack with no layer, so the calculation doesn't show which way it moves a threshold.", "threshold_shift_of_all_cells_V": {"mean": -0.246, "standard_error": 0.059, "cells": 128, "mean_from_the_stack_with_no_layer": 0.019}, "r2SCAN": {"vacuum_step_hafnia_less_silica_eV": -1.679, "slab_gap_eV": 3.764, "highest_filled_state_shares": {"O": 0.73, "Si": 0.02, "Hf": 0.01, "Zr": 0.02, "Pb": 0.22}, "lowest_empty_state_shares": {"O": 0.43, "Si": 0.0, "Hf": 0.56, "Zr": 0.01, "Pb": 0.0}, "threshold_shift_V": 0.577, "largest_force_left_eV_per_angstrom": 0.705, "dopants": {"Pb": {"effective_coordination_number": 3.48, "oxygen_bond_angstrom": 2.354, "share_of_its_oxygens_on_Si": 0.25, "share_of_its_oxygens_on_Hf": 0.62}, "Zr": {"effective_coordination_number": 5.3, "oxygen_bond_angstrom": 2.088, "share_of_its_oxygens_on_Si": 0.33, "share_of_its_oxygens_on_Hf": 0.63}}, "Si_O_Si_bridges": 43, "oxygens_on_one_Si": 10, "O_O_bonds": 0}, "structure_from_the_learned_potentials": {"cell_angstrom": [10.5, 10.5, 29.0], "elements": "O Si O Si O O Si Si O Si O Si O O O O Si O O O O Si Si O O O Si O O O O O Si O O O O Si O O O O Si O O Si Si Si O O O Si O O Si O O O O O O Si Si O O O O O Si Si Si Si O O O O O Hf O Hf O Hf O O O O Hf O O O Hf O O O Hf Hf O O O O O Hf O O O Hf O O O O O Hf Hf Hf Hf Hf Hf O O Hf O O O O Hf Hf O Hf O O Hf O Hf O O O O Hf Hf Hf O O O O O O Zr Zr O O Pb O O Zr Zr Zr O O O Zr O Pb O O O O", "tags": "1100011110000011101010000110011010101000100101000000110010011111111111001212111211112212122112111112212212221221121221222122121222221111221212111111111111111111111111", "positions_angstrom": [[3.62, 10.054, 15.23], [6.909, 2.903, 11.03], [5.775, 4.204, 5.375], [0.482, 7.724, 6.019], [7.397, 4.171, 7.385], [2.77, 3.656, 9.753], [5.751, 0.217, 10.472], [7.878, 0.168, 14.804], [8.432, 3.546, 11.167], [7.151, 4.893, 5.938], [1.87, 5.605, 8.254], [2.647, 4.184, 8.264], [4.549, 8.046, 6.276], [10.038, 4.964, 7.25], [6.703, 2.763, 9.417], [7.262, 5.367, 10.047], [6.347, 6.612, 9.669], [0.224, 9.252, 5.474], [7.472, 7.802, 9.694], [6.677, 8.81, 7.389], [6.439, 1.353, 11.38], [1.114, 0.074, 5.927], [10.056, 5.0, 5.619], [2.691, 8.866, 8.18], [0.391, 0.531, 7.295], [9.893, 6.478, 17.404], [4.635, 2.982, 13.018], [0.072, 7.45, 7.594], [1.223, 1.496, 5.146], [9.955, 5.626, 9.695], [0.978, 2.307, 11.194], [8.544, 4.627, 5.114], [3.002, 9.717, 9.544], [0.797, 4.043, 5.138], [7.557, 1.748, 14.837], [3.434, 2.932, 5.43], [6.894, 10.344, 9.439], [5.918, 7.465, 6.908], [4.088, 4.281, 7.529], [10.306, 6.548, 5.136], [5.888, 3.624, 12.11], [8.363, 1.619, 7.48], [0.286, 5.98, 8.275], [1.674, 4.735, 11.943], [2.669, 10.062, 5.98], [8.743, 5.137, 10.749], [9.507, 0.617, 8.102], [7.537, 9.067, 8.735], [5.611, 6.534, 8.2], [2.092, 7.518, 5.967], [8.942, 9.605, 8.207], [4.738, 3.371, 6.333], [0.212, 10.348, 11.875], [9.833, 1.09, 9.621], [7.131, 2.637, 7.87], [1.788, 3.089, 7.392], [3.413, 2.696, 12.0], [5.706, 2.26, 7.103], [6.842, 6.506, 5.971], [4.229, 8.106, 13.113], [4.339, 0.193, 9.635], [0.554, 0.856, 10.664], [4.508, 8.168, 11.548], [5.25, 6.93, 10.827], [4.141, 4.006, 14.193], [3.201, 8.577, 10.692], [6.516, 9.8, 14.853], [1.752, 0.155, 9.832], [10.22, 9.94, 13.366], [2.175, 3.397, 11.243], [1.808, 2.898, 5.754], [3.081, 8.616, 6.614], [0.389, 4.369, 18.444], [2.038, 9.025, 23.882], [9.922, 2.719, 16.202], [5.539, 9.023, 23.877], [5.461, 5.21, 20.264], [0.303, 6.288, 19.408], [0.325, 9.513, 17.493], [3.789, 2.626, 23.444], [3.76, 4.097, 18.5], [3.926, 2.769, 19.973], [9.738, 8.092, 19.425], [4.007, 6.286, 17.291], [3.792, 4.095, 22.053], [7.291, 4.094, 22.062], [7.462, 5.864, 16.709], [2.047, 6.582, 23.826], [4.93, 7.84, 19.673], [0.288, 4.098, 22.065], [7.288, 2.621, 23.448], [0.117, 1.265, 18.63], [5.799, 10.219, 20.246], [9.038, 6.581, 23.833], [3.706, 6.093, 19.308], [0.216, 9.899, 19.509], [7.227, 6.476, 18.7], [9.124, 5.278, 20.285], [4.937, 2.44, 16.476], [2.042, 3.774, 23.873], [7.293, 1.369, 21.862], [6.902, 8.042, 19.893], [3.797, 6.623, 21.867], [0.281, 1.372, 21.867], [0.376, 5.797, 14.578], [5.541, 5.212, 22.35], [0.286, 9.344, 22.068], [7.292, 6.622, 21.871], [8.943, 10.484, 20.29], [3.787, 9.343, 22.061], [9.037, 3.772, 23.881], [0.175, 2.895, 19.771], [3.775, 0.802, 16.786], [3.79, 7.874, 23.454], [3.906, 9.655, 19.587], [0.288, 7.877, 23.461], [9.039, 5.213, 22.357], [2.057, 10.075, 20.263], [5.54, 1.329, 23.814], [7.289, 7.874, 23.458], [3.788, 1.368, 21.862], [2.025, 5.387, 20.286], [7.291, 9.341, 22.063], [5.54, 6.579, 23.827], [0.209, 0.931, 16.38], [0.287, 2.625, 23.452], [6.033, 2.714, 19.889], [5.54, 10.457, 22.344], [0.291, 6.624, 21.876], [9.037, 9.024, 23.886], [2.037, 10.46, 22.35], [5.536, 3.771, 23.874], [7.337, 4.392, 19.7], [2.022, 2.636, 20.318], [8.114, 7.519, 15.685], [8.618, 2.721, 19.971], [2.037, 1.333, 23.818], [9.037, 10.461, 22.351], [7.336, 1.145, 19.608], [2.042, 5.214, 22.351], [3.663, 9.415, 17.686], [9.035, 1.33, 23.824], [2.031, 7.394, 18.848], [2.041, 4.596, 16.023], [8.873, 5.964, 12.134], [8.643, 10.37, 13.416], [0.037, 4.61, 16.342], [9.251, 6.606, 13.98], [7.826, 4.126, 17.78], [7.49, 9.14, 18.397], [2.433, 7.869, 16.603], [10.212, 8.333, 13.61], [8.608, 4.968, 15.343], [3.955, 4.355, 16.406], [4.898, 10.025, 13.804], [6.982, 2.808, 16.357], [7.203, 1.395, 17.684], [2.07, 1.574, 16.621], [3.992, 1.106, 18.871], [9.033, 8.492, 17.274], [5.976, 4.801, 16.053], [2.503, 5.798, 13.606], [4.922, 1.492, 13.605], [5.493, 9.535, 11.602], [0.537, 0.22, 14.528], [8.852, 10.247, 16.065]]}, "structure_after_r2SCAN": {"cell_angstrom": [10.5, 10.5, 29.0], "elements": "O Si O Si O O Si Si O Si O Si O O O O Si O O O O Si Si O O O Si O O O O O Si O O O O Si O O O O Si O O Si Si Si O O O Si O O Si O O O O O O Si Si O O O O O Si Si Si Si O O O O O Hf O Hf O Hf O O O O Hf O O O Hf O O O Hf Hf O O O O O Hf O O O Hf O O O O O Hf Hf Hf Hf Hf Hf O O Hf O O O O Hf Hf O Hf O O Hf O Hf O O O O Hf Hf Hf O O O O O O Zr Zr O O Pb O O Zr Zr Zr O O O Zr O Pb O O O O", "tags": "1100011110000011101010000110011010101000100101000000110010011111111111001212111211112212122112111112212212221221121221222122121222221111221212111111111111111111111111", "positions_angstrom": [[3.797, 10.109, 14.956], [6.965, 2.907, 11.011], [5.775, 4.204, 5.375], [0.482, 7.724, 6.019], [7.397, 4.171, 7.385], [2.806, 3.596, 9.729], [5.771, 0.258, 10.423], [8.132, 0.198, 14.933], [8.479, 3.548, 11.156], [7.151, 4.893, 5.938], [1.87, 5.605, 8.254], [2.647, 4.184, 8.264], [4.549, 8.046, 6.276], [10.038, 4.964, 7.25], [6.721, 2.77, 9.414], [7.303, 5.371, 10.049], [6.373, 6.6, 9.657], [0.224, 9.252, 5.474], [7.473, 7.812, 9.693], [6.677, 8.81, 7.389], [6.502, 1.349, 11.364], [1.114, 0.074, 5.927], [10.056, 5.0, 5.619], [2.691, 8.866, 8.18], [0.391, 0.531, 7.295], [10.752, 6.777, 17.224], [4.716, 2.958, 12.966], [0.072, 7.45, 7.594], [1.223, 1.496, 5.146], [9.98, 5.637, 9.7], [1.052, 2.216, 11.209], [8.544, 4.627, 5.114], [3.021, 9.691, 9.558], [0.797, 4.043, 5.138], [8.05, 1.797, 14.656], [3.434, 2.932, 5.43], [6.888, 10.376, 9.375], [5.918, 7.465, 6.908], [4.088, 4.281, 7.529], [10.306, 6.548, 5.136], [5.932, 3.639, 12.056], [8.363, 1.619, 7.48], [0.286, 5.98, 8.275], [1.791, 4.621, 11.927], [2.669, 10.062, 5.98], [8.784, 5.146, 10.761], [9.507, 0.617, 8.102], [7.537, 9.067, 8.735], [5.611, 6.534, 8.2], [2.092, 7.518, 5.967], [8.942, 9.605, 8.207], [4.738, 3.371, 6.333], [0.099, 10.288, 11.814], [9.841, 1.101, 9.613], [7.131, 2.637, 7.87], [1.788, 3.089, 7.392], [3.528, 2.554, 11.942], [5.706, 2.26, 7.103], [6.842, 6.506, 5.971], [4.544, 8.121, 13.157], [4.335, 0.204, 9.634], [0.547, 0.806, 10.655], [4.625, 8.182, 11.568], [5.289, 6.915, 10.822], [4.135, 4.004, 14.072], [3.296, 8.591, 10.74], [6.622, 10.11, 15.211], [1.74, 0.075, 9.847], [10.325, 9.855, 13.352], [2.266, 3.283, 11.227], [1.808, 2.898, 5.754], [3.081, 8.616, 6.614], [0.897, 4.538, 18.358], [2.654, 9.299, 23.697], [10.322, 2.928, 16.165], [6.154, 9.297, 23.692], [6.173, 5.564, 20.068], [0.925, 6.479, 19.23], [0.79, 9.664, 17.316], [4.405, 2.899, 23.259], [4.351, 4.369, 18.339], [4.514, 2.926, 19.709], [10.34, 8.269, 19.328], [5.146, 6.451, 17.108], [4.407, 4.369, 21.868], [7.906, 4.368, 21.877], [7.269, 6.223, 16.532], [2.663, 6.856, 23.641], [5.532, 8.102, 19.468], [0.904, 4.372, 21.88], [7.904, 2.895, 23.263], [0.755, 1.45, 18.439], [6.314, 10.493, 20.074], [9.654, 6.855, 23.648], [4.376, 6.32, 19.142], [0.799, 10.081, 19.312], [7.974, 7.108, 18.318], [9.673, 5.533, 20.091], [5.442, 2.642, 16.29], [2.658, 4.048, 23.688], [7.908, 1.643, 21.677], [7.475, 8.342, 19.792], [4.412, 6.897, 21.682], [0.896, 1.646, 21.682], [0.606, 5.621, 14.326], [6.157, 5.486, 22.165], [0.902, 9.617, 21.883], [7.907, 6.895, 21.686], [9.62, 10.806, 20.141], [4.403, 9.617, 21.876], [9.652, 4.046, 23.696], [0.778, 3.016, 19.64], [4.283, 0.97, 16.438], [4.406, 8.148, 23.269], [4.467, 9.88, 19.31], [0.904, 8.151, 23.276], [9.654, 5.487, 22.172], [2.647, 10.267, 20.056], [6.155, 1.603, 23.629], [7.904, 8.147, 23.273], [4.403, 1.642, 21.677], [2.661, 5.657, 20.106], [7.906, 9.615, 21.878], [6.156, 6.853, 23.642], [0.606, 1.088, 16.23], [0.903, 2.899, 23.267], [6.583, 2.884, 19.812], [6.155, 10.731, 22.16], [0.906, 6.898, 21.691], [9.652, 9.298, 23.701], [2.653, 10.734, 22.165], [6.152, 4.045, 23.689], [7.917, 4.519, 19.574], [2.631, 2.864, 20.19], [8.426, 7.699, 15.646], [9.187, 2.927, 19.691], [2.652, 1.607, 23.633], [9.652, 10.735, 22.166], [7.917, 1.287, 19.36], [2.657, 5.488, 22.166], [4.31, 9.621, 17.401], [9.65, 1.604, 23.64], [2.776, 7.587, 18.599], [2.568, 5.174, 16.073], [8.932, 5.974, 12.145], [8.693, 9.985, 13.574], [0.486, 4.842, 16.287], [9.491, 6.603, 13.959], [7.698, 4.56, 17.643], [8.131, 9.64, 18.481], [2.976, 8.06, 16.358], [10.584, 8.27, 13.618], [8.893, 5.231, 15.526], [4.488, 4.503, 16.187], [5.264, 10.067, 13.744], [7.547, 3.121, 16.038], [7.764, 1.82, 17.493], [2.527, 1.68, 16.309], [4.49, 1.321, 18.55], [9.46, 8.543, 17.25], [6.355, 4.832, 15.346], [2.693, 5.852, 13.415], [5.142, 1.563, 13.684], [5.607, 9.548, 11.536], [0.629, 0.327, 14.368], [9.193, 10.367, 16.133]]}, "run_times": ["melt and quench of 2 cells with the learned potential PET-MAD, 64 runs (166 atoms): 2,293 to 5,320 s each on 4 vCPUs (AMD EPYC, Intel Xeon).", "r²SCAN relaxation, 128 runs (166 atoms): 128 to 1,080 s each on 16 vCPUs (AMD EPYC, Intel Xeon).", "HSE06 single point, 4 runs (166 atoms): 468 to 737 s each on 16 vCPUs (AMD EPYC, Intel Xeon)."]}